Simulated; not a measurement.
{"formula": "SrBiO2Br", "space_group": "Cmcm", "property": "point defect", "of": {"defect": "Br on O's site"}, "method": {"name": "DD-RSH-CAM supercell at one k-point, with the atoms held where r²SCAN left them after a search in PBEsol, and corrected for its size", "program": "VASP 6.6.1, with our DFT code for the band gap and the permittivities, and pydefect 0.10.1 for the correction"}, "notes": ["Charges from +1 to −3 were calculated, in a supercell of 60 atoms whose images lie 11.3 Å apart. There, at one mean-value k-point, away from Γ, VASP relaxed 20 defect structures with PBEsol, and then, with r²SCAN, the best at each charge that the defect held. A relaxation stops, often at its first step in the second functional, once it is predicted to gain under 4 meV more in the first or 8 meV in the second, and that gain is counted. One that runs out of steps may have up to 50 meV left. The size correction (after Kumagai and Oba) uses a static permittivity of 9.1 to 16.6 by axis.", "VASP then ran DD-RSH-CAM on six of the defect's structures and on the perfect cell, with the atoms held. Those are the states that were stable in r²SCAN or might become so, and the hybrid hasn't tested any other charge. The valence-band top is the perfect cell's highest level, moved by r²SCAN's step from its k-point to the true top, and the gap of 5.3 eV is DD-RSH-CAM's by our DFT code. These values leave out spin–orbit coupling, which narrows the ground state's gap by 0.23 eV. DD-RSH-CAM's share of exact exchange falls from 100% at short range to 24% at long range, which is the inverse of the crystal's electronic permittivity, and is half way between at 0.4 Å.", "In our tests on nine oxides of Zn, Cd or main-group metals, DD-RSH-CAM's gap was always wider than the measured one, by 0.7 eV on average. So this gap may be too wide, and levels may lie nearer one edge or both than is given.", "The remaining notes are on the crystal's structure and ground state.", "With spin–orbit coupling a gap in r²SCAN is usually too narrow, so it needn't be nearer the real one than the gap without."], "caution": "Some of these results are doubtful; see the notes after them.", "structure": {"cell": {"a": 5.8, "b": 12.925, "c": 5.674}, "sites": [["Sr", "4c", 0, 0.1029, 0.25], ["Bi", "4c", 0, 0.4217, 0.25], ["O", "8e", 0.268, 0, 0], ["Br", "4c", 0, 0.7555, 0.25]], "relaxed_in": "r²SCAN", "starting_structure": "a measured one from the Crystallography Open Database"}, "values": {"host_band_gap_eV": 5.27, "stable_charges": [1, -1], "further_charges_may_be_stable": true, "transition_levels": [{"charges": "+1/-1", "above_valence_band_eV": 3.65, "below_conduction_band_eV": 1.62}]}, "ground_state": {"method": "r²SCAN", "program": "our DFT code", "energy_above_hull_meV_per_atom": 0, "magnetic_order": "none"}, "notes_on_the_results": {"notes": ["The study in r²SCAN has these doubts. A charge more negative than −1 would be unusual for this defect, and isn't counted. Its last electrons may be trapped on the host's atoms beside it. By this method an electron also traps itself in the perfect crystal, by 0.17 eV, so no more than the rest of its depth binds it to the defect. Whether a charge more negative than −1 is stable isn't known, since that turns on an energy that this method can't give. The hybrid ran only on its structures, so a level beside a charge of −2 isn't settled here either.", "As the Fermi level rises through the gap, the defect's charge seems to go from +1 to −1, then −2, then −3. (+1/−1) lies 3.65 eV above the valence-band top and 1.62 eV below the conduction-band bottom. It takes more than one electron at once (negative U), and there the charge 0 lies 0.38 eV higher. (−1/−2) isn't settled, and came out 4.71 eV above the valence-band top and 0.56 eV below the conduction-band bottom. (−2/−3) isn't settled, and came out 5.19 eV above the valence-band top and 0.08 eV below the conduction-band bottom.", "Counting from the valence-band top, the study from r²SCAN's energies, in HSE06's gap of 4.3 eV, has (+1/0) at 2.98 eV; (0/−1) at 3.15 eV; (−1/−2) at 4.12 eV. That puts (+1/0) 1.28 eV, (0/−1) 1.10 eV and (−1/−2) 0.14 eV below HSE06's conduction-band bottom. That study's energy at a charge of 0 isn't plain r²SCAN's, whose self-interaction tends to spread a carrier. The trapped electron's energy is taken from its orbital, as calculated in the same structure without that carrier. Not all of that study's levels are settled.", "At a charge of +1, it has 2 Bi at 2.76 Å, 2 Sr at 2.78 Å and 4 O at 2.84 to 3.02 Å, where O had 2 Bi at 2.20 Å, 2 Sr at 2.49 Å and 3 O at 2.69 to 2.84 Å, and lies 0.3 Å off the site. At a charge of −1, it has 2 Sr at 2.91 to 2.99 Å, 2 Br at 3.05 to 3.13 Å, 2 Bi at 3.06 to 3.18 Å and 1 O at 3.44 Å, where O had 2 Bi at 2.20 Å and 2 Sr at 2.49 Å (of which 1 Sr is now 4.90 Å away and 1 Bi is now 4.61 Å away), and lies 3.1 Å off the site, and one Br atom has moved 1.3 Å away from the defect's site. At a charge of −2, with one unpaired electron and 69% of the atoms' spin on two Bi, it has 2 Sr at 2.89 to 2.99 Å, 2 Br at 3.05 to 3.15 Å, 2 Bi at 3.13 to 3.17 Å and 1 O at 3.46 Å, where O had 2 Bi at 2.20 Å and 2 Sr at 2.49 Å (of which 1 Sr is now 4.84 Å away and 1 Bi is now 4.51 Å away), and lies 3.1 Å off the site, and one Br atom has moved 1.3 Å away from the defect's site. At a charge of −3, it has 2 Sr at 2.97 to 3.19 Å, 2 Bi at 3.08 to 3.19 Å and 2 Br at 3.12 to 3.18 Å, where O had 2 Bi at 2.20 Å and 2 Sr at 2.49 Å (of which 1 Sr is now 4.83 Å away and 1 Bi is now 4.19 Å away), and lies 2.9 Å off the site, and one Br atom has moved 1.5 Å off its site.", "With self-interaction taken out, the study in r²SCAN traps an electron 1.28 eV from the conduction-band bottom, at a charge of 0. Methods can differ by half an eV or more on such a carrier, even on one structure.", "At a charge of −3 at least one starting structure didn't settle, or rearranged the whole cell, and is left out. That near the conduction-band bottom, and at so high a charge, (−2/−3) may not lie in the gap at all, given the error of the correction for the cell's size.", "At a charge of −1, −2 and −3 it has moved so far that it is really an interstitial beside a vacancy. Only the nearest neighbours are listed, so longer bonds may be left out.", "The remaining notes are on the crystal's structure and ground state.", "Without spin–orbit coupling, a wide gap in r²SCAN of an oxide of Bi is typically within about 10% of the measured edge of absorption."], "on_the_method": {"known_error": "This sort of defect wasn't checked systematically, but donors' levels deeper than 0.1 eV were 0.4 eV from measured ones on average, and anion vacancies' 0.2 eV."}}, "run_times": {"this_property": ["Our DFT code, r²SCAN DFPT permittivity and Born charges with their ground state (10 atoms, 48 k-points, further k-points of its own for the field's response): 11 s on 16 vCPUs (AMD EPYC).", "Our DFT code, RPA@r²SCAN dielectric matrix at one q-point with its ground state (10 atoms, 4 k-points, 887 empty bands, 150 eV screening cutoff): 32 s on 16 vCPUs (Intel Xeon).", "Our DFT code, DD-RSH-CAM single point (10 atoms, 36 k-points): 38 s on 16 vCPUs (Intel Xeon).", "Our DFT code, DD-RSH-CAM's screened stand-in single point with band energies (10 atoms, 36 k-points, bands at 2 k-points): 49 s on 16 vCPUs (Intel Xeon).", "Our DFT code, r²SCAN single point (10 atoms, 48 k-points): 7 s on 4 vCPUs (AMD EPYC).", "Our DFT code, HSE06 single point with band energies (10 atoms, 36 k-points, bands at 2 k-points): 43 s on 16 vCPUs (Intel Xeon).", "Our DFT code, r²SCAN single point with band energies (10 atoms, 90 k-points, bands at 4 k-points): 9 s on 4 vCPUs (Intel Xeon).", "Our DFT code, r²SCAN DFPT Γ-point phonons, permittivity and Born charges with their ground state (10 atoms, 48 k-points, further k-points of its own for the field's response): 22 s on 16 vCPUs (AMD EPYC).", "pydefect, finite-size charge corrections, 32 runs: 1 to 2 s each on 4 vCPUs (AMD EPYC), summing to 62 s.", "Its runs, timed or not, include those on the perfect crystal, and the semilocal search for the defect's structures."]}}